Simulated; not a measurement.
{"formula": "RbC8", "space_group": "Fddd", "property": "optical response and colour of a metal", "method": {"name": "r²SCAN", "program": "our DFT code", "known_error": "In our tests on 21 metals, its reflectance near 633 nm missed the measured one by 4 percentage points in the median, but by 19 to 28 in copper, TiN and AuAl₂, and in an earlier test by 38 in VN."}, "notes": ["The spectrum is that of independent particles, without local fields or spin–orbit coupling. The free electrons' damping isn't calculated, but taken as 0.1 eV. The transitions between bands are smeared by 0.1 eV, and their lifetimes, which would smooth peaks and dips, are left out.", "A reflectance is a flat surface's at normal incidence, and the colour is that of its mirror reflection in daylight. They and ε are means over polarisations. The film is free-standing and has that mean ε, and the sunlight is AM1.5G. The sphere is far smaller than the wavelength, and a value for a range is a mean over photon energy. The dip is the lowest clear local minimum from 390 to 750 nm, and its place is only rough.", "The lowest plasmon is taken as the first energy at which ε₁ rises through zero with an ε₂ under 2, or under 5 if that zero is sharp. The strongest peak of energy loss can lie far higher."], "values": {"unscreened_plasma_energy_of_free_electrons_eV": 3.96, "least_unscreened_plasma_energy_over_polarisations_eV": 1.02, "polarisation_of_plasmon_and_onset": "along b", "lowest_plasmon_eV": 2.42, "interband_onset_eV": null, "width_of_clear_window_above_plasmon_eV": 0.74, "reflectance_percent": {"450 nm": 3, "550 nm": 42, "633 nm": 55, "650 nm": 56}, "permittivity_at_633_nm": {"ε1": -1.4, "ε2": 0.58}, "dip_in_reflectance": {"wavelength_nm": 470, "reflectance_percent": 1}, "interband_ε2": {"0.5 eV": 15, "0.75 eV": 8.4, "1 eV": 2.3, "1.25 eV": 1.2, "1.5 eV": 0.7, "2 eV": 0.36, "3 eV": 0.34, "5 eV": 2.2}, "plasmonic_quality_−ε1/ε2_at_633_nm": 2.4, "colour_CIELAB": {"L*": 68, "a*": 8, "b*": 80, "C*": 80}, "sunlight_absorbed_by_an_opaque_piece_percent": 50, "daylight_through_a_10_nm_film_percent": 95, "width_of_hyperbolic_range_eV": 0.91, "absorption_of_a_small_sphere_in_water_um2_per_um3": {"400 to 700 nm": 29, "700 to 1350 nm": 12}, "mean_interband_ε2_from_800_to_2500_nm": 4.9}, "structure": {"origin_choice": 2, "cell": {"a": 4.949, "b": 8.572, "c": 22.651}, "sites": [["Rb", "8a", 0.125, 0.125, 0.125], ["C", "32h", 0.1249, 0.2917, 0.5012], ["C", "32h", 0.125, 0.2916, 1]], "relaxed_in": "r²SCAN", "starting_structure": "a calculated one from the Materials Project"}, "ground_state": {"method": "r²SCAN", "program": "our DFT code", "energy_above_hull_meV_per_atom": 0, "magnetic_order": "none"}, "notes_on_the_results": {"notes": ["The free electrons' plasma energy is 3.96 eV (4.8 along a, 4.8 along b and 1.0 along c). The plasmon is given for light polarised along b, where the crystal conducts best. With the transitions between bands, the lowest plasmon lies at 2.42 eV, where that polarisation's ε₁ rises through zero and ε₂, with the free electrons' part, is 0.36. By axis, the lowest plasmons are: 2.42 eV along a, 2.42 eV along b and 1.29 eV along c.", "Up to 8 eV, the mean ε₂ of the transitions between bands has a local peak of 5.3 at 4.2 eV. For light polarised along b, the ε₂ of the transitions between bands is already over 1 at 0.3 eV, the lowest energy that is looked at, so no onset is given. But it falls under 1 higher up. Counting only energies below 5 eV, it stays there longest from 1.39 eV, and that stretch ends at 3.16 eV. It stays under 1 from the plasmon up to 3.16 eV, which is a clear window of 0.74 eV.", "At 633 nm, by axis, ε is −2.9 + 0.70i along a, −2.9 + 0.67i along b and 1.6 + 0.38i along c. Depending on the polarisation, it reflects 81% along a, 82% along b and 2% along c, a contrast of 80 points.", "Between 0.5 and 5 eV, a small sphere of it in water absorbs with its most prominent peak at 1.89 eV, where its cross-section for each volume is 179 μm² per μm³ and ε is −3.5 + 0.74i for the polarisation that absorbs most. The sphere's plasmon needs ε₁ near −3.5 and a small ε₂.", "From 1.43 eV to 2.34 eV the crystal is hyperbolic: ε₁ is negative for one polarisation and positive for another, and in both larger in size than ε₂. The loss matters least at 1.98 eV, where ε is −2.7 + 0.68i along a, −2.7 + 0.65i along b and 1.6 + 0.37i along c. Its lower end is set by the positive ε₁, and just beyond it ε is 0.58 + 0.62i along c. Its upper end is set by the negative ε₁, and just beyond it ε is −0.37 + 0.40i along b.", "The remaining notes are on the crystal's structure and ground state.", "An estimate puts this formula's other structure higher. It rests on a stored DFT result in VASP's r²SCAN, shifted by a fit to the scale of our DFT code's r²SCAN. Only the shift depends on a structure that a learned potential relaxed."]}, "run_times": {"this_property": ["Our DFT code, r²SCAN single point with independent-particle optics (18 atoms, 240 k-points, 76 empty bands): 5.8 min on 16 vCPUs (AMD EPYC)."]}}